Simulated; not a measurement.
{"formula": "PtC10N2H10Cl2", "space_group": "P-1", "property": "spin–orbit splittings at the band edges", "method": {"name": "r²SCAN with spin–orbit coupling", "program": "dft", "known_error": "In our tests on 11 semiconductors with no atom heavier than tellurium, r²SCAN's split-off energies were typically 5% under the measured ones (in Carrier and Wei, arXiv:cond-mat/0403409), while its gaps are usually too narrow, and its spin splittings have had only one test against measurement (Sakano et al., arXiv:1205.3005)."}, "notes": ["The bands, and so the gap, were made self-consistent with spin–orbit coupling, with no atom moved.", "The crystal has an inversion, which with time reversal keeps every level twofold, so no band's spins are split.", "Coordinates of k are in the reciprocal axes of the conventional cell.", "The remaining notes are on the crystal's structure and ground state.", "In a crystal of molecules, the gap in r²SCAN+rVV10 was typically 35 to 45% narrower than by G₀W₀ in our tests.", "With spin–orbit coupling a gap in r²SCAN+rVV10 is usually too narrow, so it needn't be nearer the real one than the gap without."], "structure": {"cell": {"a": 5.429, "b": 6.758, "c": 7.6, "alpha": 80.54, "beta": 85.25, "gamma": 90.87}, "sites": [["N", "2i", 0.2397, 0.8594, 0.8495], ["H", "2i", 0.0413, 0.9263, 0.6293], ["H", "2i", 0.2313, 0.3874, 0.1209], ["H", "2i", 0.2882, 0.3914, 0.4444], ["H", "2i", 0.3345, 0.7671, 0.4294], ["H", "2i", 0.458, 0.7778, 0.0586], ["Pt", "1a", 0, 0, 0], ["C", "2i", 0.2056, 0.855, 0.6767], ["C", "2i", 0.3706, 0.766, 0.5677], ["C", "2i", 0.3886, 0.3192, 0.1829], ["C", "2i", 0.422, 0.3226, 0.3613], ["C", "2i", 0.4391, 0.7727, 0.9189], ["Cl", "2i", 0.0564, 0.2887, 0.7894]], "relaxed_in": "r²SCAN+rVV10", "starting_structure": "a measured one from the Crystallography Open Database"}, "values": {"r²SCAN_gap_without_the_coupling_eV": 2.58, "r²SCAN_gap_with_the_coupling_eV": 2.37, "valence_top_at": "zone-boundary point k = (0, 0.5, 0)", "conduction_bottom_at": "zone-boundary point k = (0, 0.5, 0)", "valence_spin_splitting_meV": 0, "valence_spin_splitting_coefficient_α_eV_Å": 0, "conduction_spin_splitting_meV": 0, "conduction_spin_splitting_coefficient_α_eV_Å": 0}, "ground_state": {"method": "r²SCAN+rVV10", "program": "dft", "energy_above_hull_meV_per_atom": 236, "magnetic_order": "none"}, "notes_on_the_results": {"notes": ["Without the coupling, neither edge is a threefold level that lies clear of the other bands, so no split-off energy is given."]}, "run_times": {"this_property": ["r²SCAN single point (25 atoms, 36 k-points): 8 s on 4 vCPUs (AMD EPYC).", "r²SCAN single point (25 atoms, 150 k-points): 11 s on 16 vCPUs (AMD EPYC).", "r²SCAN single point with band energies, 2 runs (25 atoms, 36 k-points): 6 s (bands at 22 k-points) and 13 s (bands at 102 k-points) on 16 vCPUs (AMD EPYC).", "r²SCAN+SOC single point with band energies (25 atoms, 36 k-points, with a search for the band edges over many further k-points): 12 s on 16 vCPUs (AMD EPYC).", "Together these used 12 vCPU-minutes."]}}